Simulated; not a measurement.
{"formula": "MnPd6Cu2", "space_group": "C2/m", "property": "plasma frequency and Fermi velocity", "method": {"name": "r²SCAN", "program": "The DFT code and BoltzTraP2 26.3.1", "known_error": "In our tests on 28 metals, its plasma frequencies missed the measured ones by 13% in the median and were mostly too high, most of all in the magnets Fe and FeSn, at 1.7 and 2.6 times the measured."}, "notes": ["BoltzTraP2 interpolated the bands from 10226 irreducible k-points. The sums over the Fermi surface are at 300 K, without spin–orbit coupling. The plasma frequency is Drude's, unscreened. All electrons are taken to have one mean free path λ, which isn't calculated. Correlations that make electrons heavier are left out.", "These are the figures of the magnetic order that is given, and can change much with that order.", "The remaining notes are on the crystal's structure and ground state.", "A non-collinear magnetic order, of which none was calculated, may be lower.", "r²SCAN can give a metal moments that are too large, or that the real one lacks, and can choose the wrong order."], "structure": {"cell": {"a": 8.432, "b": 3.9, "c": 8.071, "beta": 105.78}, "sites": [["Mn", "2a", 0, 0, 0], ["Pd", "4i", 0.0018, 0, 0.325], ["Pd", "4i", 0.3329, 0, 0.4439], ["Pd", "4i", 0.3362, 0, 0.1069], ["Cu", "4i", 0.3277, 0, 0.7742]], "relaxed_in": "r²SCAN", "starting_structure": "a calculated one from the Alexandria database"}, "values": {"plasma_frequency_eV": 4.15, "rms_fermi_velocity_1e5_m_per_s": 3.9, "resistivity_times_mean_free_path_1e-16_ohm_m2": 14.1, "lowest_plasma_frequency_eV": 3.69, "highest_plasma_frequency_eV": 4.46, "resistivity_times_mean_free_path_along_best_axis_1e-16_ohm_m2": 12.1, "resistivity_times_mean_free_path_along_worst_axis_1e-16_ohm_m2": 17.7, "spin_polarisation_of_current_percent": 33}, "ground_state": {"method": "r²SCAN", "program": "dft", "energy_above_hull_meV_per_atom": 24, "magnetic_order": "ferromagnetic"}, "notes_on_the_results": {"notes": ["The plasma frequency is 4.46 eV normal to the ab plane, 4.27 along b and 3.69 along a, with a root mean square of 4.15.", "The resistivity times λ is 12.1 × 10⁻¹⁶ Ω m² along b, 13.6 at 9° from the normal to the ab plane and 17.7 at 9° from a, with a harmonic mean of 14.1.", "The mean plasma frequency is 3.38 eV for the majority spin and 2.41 eV for the minority spin, which add in squares. In these sums the two spins have 0.30 and 0.32 states per eV and atom, with root-mean-square velocities of 4.55 and 3.16 × 10⁵ m/s. With one relaxation time, the current's spin polarisation is 33%, in favour of the majority spin."]}, "run_times": {"this_property": ["r²SCAN single point with band energies, 44 runs (9 atoms, 784 k-points, spin-polarised): from 33 s (bands at 164 k-points) to 48 s (bands at 399 k-points) on 16 vCPUs (AMD EPYC), summing to 30 min.", "BoltzTraP2, band interpolation and Boltzmann transport, 3 runs (9 atoms): from 17 s (15 bands, 164 irreducible k-points) to 25 s (16 bands, 1,214 irreducible k-points) on 4 vCPUs (Intel Xeon), summing to 64 s.", "BoltzTraP2, band interpolation and Boltzmann transport, 2 runs (9 atoms, 16 bands): 60 s (3,588 irreducible k-points) and 4.1 min (10,226 irreducible k-points) on 32 vCPUs (AMD EPYC).", "Together these used 11 vCPU-hours."]}}